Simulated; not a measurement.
{"formula": "KNa2CrO4", "space_group": "I222", "property": "relaxed structure and formation energy", "method": {"name": "r²SCAN+U (U = 1 eV on Cr)", "program": "dft", "known_error": "On oxides and halides with a U in our tests, it missed measured formation enthalpies by 0.03 eV per atom and volumes by 1% on average. Its competing phases and elements may have used any of our builds. Put on one zero, their energies agreed within 0.13 meV per atom in nine of ten, but about one magnetic run in fifty ended in another state."}, "notes": ["A learned potential took the relaxation's first steps, and DFT finished it. No distortion of lower symmetry was looked for, except any that an order of spins or orbitals brings, so the crystal may be unstable against one.", "The hull is built from a list of measured and predicted phases of these elements, in the same method. Most of those were relaxed by a learned potential and then loosely by DFT, which in a few left the potential's cell as it was.", "The energies of the metals with a U, and of O₂, F₂ and Cl₂, each have a shift that is fitted to measured formation enthalpies.", "The formation energy is relative to bcc K, bcc Na, Cr's fitted energy and O₂'s fitted energy.", "Our list of phases has no other structure of this formula, so none was compared.", "Its gap is called direct or indirect in the zone of the magnetic cell, which is twice as large as the crystal's primitive cell and folds its bands.", "r²SCAN+U can choose the wrong magnetic order, or give one to a crystal that really has none.", "With a U, an order of the d orbitals can distort a crystal far more than it really does."], "caution": "Some of these results are doubtful; see the notes after them.", "structure": {"cell": {"a": 5.728, "b": 5.742, "c": 7.183}, "sites": [["K", "2a", 0, 0, 0], ["Na", "4j", 0, 0.5, 0.2462], ["Cr", "2c", 0, 0, 0.5], ["O", "8k", 0.1726, 0.1768, 0.368]], "relaxed_in": "r²SCAN+U (U = 1 eV on Cr)", "before_relaxation": {"source": "a calculated one from the Alexandria database", "space_group": "I-42m", "cell": {"a": 5.795, "c": 7.5}, "sites": [["K", "2a", 0, 0, 0], ["Na", "4d", 0, 0.5, 0.25], ["Cr", "2b", 0, 0, 0.5], ["O", "8i", 0.1722, 0.1722, 0.3655]]}}, "values": {"formation_energy_eV_per_atom": -1.979, "energy_above_hull_meV_per_atom": 2, "band_gap_eV": 0.55, "gap_is_direct": false, "least_direct_gap_eV": 0.69, "density_g_per_cm3": 2.83, "volume_Å3_per_atom": 14.77, "magnetic_order": "antiferromagnetic", "kind_of_order_is_decided_in_this_method": true, "net_moment_μB_per_formula_unit": 0.0, "dimensions_of_bonding": 3, "is_polar": false, "nearest_neighbours_Å": {"Cr–O": 1.71, "Na–O": 2.28, "K–O": 2.8}, "neighbours": {"K": "8 O (4 at 2.80 and 4 at 3.00 Å) [distorted KO₈ triangular dodecahedron]", "Na": "4 O at 2.28 Å [NaO₄, with angles of 98, 135 and 138°]", "Cr": "4 O at 1.71 Å [CrO₄ tetrahedron]", "O": "1 Cr at 1.71 Å, 2 Na at 2.28 Å and 2 K at 2.80 and 3.00 Å"}, "shortest_distances_of_other_pairs_Å": {"Na–Cr": 3.37, "K–Na": 3.37, "Na–Na": 3.54, "K–Cr": 3.59}, "lowest_mixture_of_other_formulas": [{"formula": "Na4CrO4", "space_group": "P-1", "share_of_atoms": 0.562, "formation_energy_eV_per_atom": -1.9, "structure_is_from": "the Materials Project"}, {"formula": "K2CrO4", "space_group": "Pnma", "share_of_atoms": 0.438, "formation_energy_eV_per_atom": -2.085, "structure_is_from": "the Materials Project"}], "energy_above_that_mixture_meV_per_atom": 2}, "notes_on_the_results": {"notes": ["The crystal's structure is within 0.1 Å of space group I-42m.", "The crystal's relaxation began in space group I-42m with 8 atoms in the primitive cell, and didn't keep that symmetry.", "Through its 4 O, Na shares corners with 4 Na (Na–O–Na 125°) and 4 Cr. Through its 4 O, Cr shares corners with 8 Na. That count leaves out K.", "Occupations of the d shells' natural orbitals, out of 1 for each spin, with U = 1 eV on Cr: Cr, majority 0.96, 0.43 × 2, 0.41, 0.38 and minority 0.39, 0.38, 0.36, 0.33, 0.27.", "The electrons with a U may settle in several states, and this is the lowest that a search found in this cell. The orbitals with a U have less symmetry than the starting structure, and the atoms were free to follow.", "In our tests on oxides of tetravalent or pentavalent Cr, so narrow a gap in r²SCAN with a U was typically a quarter of HSE06's. So it may be several times too narrow, though the only one that we could set against measurement was too wide."]}, "run_times": {"relaxation_and_ground_state": ["The learned potential PET-OMat, first guess at the structure, which DFT may not use (8 atoms): 7 s on 4 vCPUs (Intel Xeon).", "r²SCAN+U single point, 19 runs: from 7 s (8 atoms, 72 k-points, spin-polarised) to 1.8 min (32 atoms, 3×3×3 k-mesh, spin-polarised, light settings) on 4 vCPUs, summing to 6.6 min.", "r²SCAN+U single point, 2 runs (spin-polarised, light settings): 10 s (16 atoms, 64 k-points) and 13 s (32 atoms, 32 k-points) on 16 vCPUs.", "r²SCAN+U search for the lowest filling of the orbitals, 3 runs (spin-polarised, light settings): from 10 s (16 atoms, 18 k-points) to 57 s (8 atoms, 3×3×3 k-mesh) on 4 vCPUs (Intel Xeon), summing to 97 s.", "r²SCAN+U relaxation, 5 runs (8 atoms, spin-polarised): from 19 s (144 k-points, 6 steps) to 49 s (7×7×7 k-mesh, 2 steps) on 4 vCPUs, summing to 2.3 min.", "r²SCAN+U relaxation (16 atoms, 192 k-points, spin-polarised, 2 steps): 4 s on one H100 GPU.", "r²SCAN+U single point with band energies, 3 runs (16 atoms, 192 k-points, spin-polarised): from 39 s (bands at 7 k-points) to 98 s (bands at 126 k-points) on 4 vCPUs (Intel Xeon 6975P-C), summing to 3.0 min.", "Together these used 61 vCPU-minutes and 4 s of an H100."]}}